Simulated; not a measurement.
{"title": "P in place of Si, by its depth in Si(001)-2×1, with its top layer of Sb", "sort": "surface segregation", "process": "epitaxy on Si from the vapour, or its doping, pretreatment or contamination", "equation": "P (deep) + Si (shallow) → P (shallow) + Si (deep)", "surface": "Si(001)-2×1, with its top layer of Sb: rows of dimers, eight to a cell. It is clean.", "series": [{"series": "surface segregation, as the top layers change (dopant: P; crystal: Si; face: (001)-2×1; cover: none)", "what_changes": "the top layers", "here": "with its top layer of Sb, where the dopant replaces only Si, whose outermost layer is the buried second one"}, {"series": "surface segregation, as the dopant changes (crystal: Si; face: (001)-2×1; cover: none; top layers: with its top layer of Sb; where the dopant replaces only Si, whose outermost layer is the buried second one)", "what_changes": "the dopant", "here": "P"}], "method": {"slab": "The slab has 14 atomic layers, and was built at the bulk's r²SCAN+rVV10 lattice constants. Its lowest two layers are held, as is the underside's ending of H. The top's reconstruction and cover were chosen, and weren't tested against others. The dopant was relaxed from the lattice's sites. No other form, such as an interstitial, was searched for. For this record DFT relaxed all but the 64 held atoms of the slab's 256 (Si₂₀₇Sb₁₆PH₃₂), in a periodic cell of 15.37 by 15.37 Å at 90° (2.36 nm²) that is 32.5 Å high.", "dft": "Plane-wave PAW DFT in our DFT code, with a cutoff of 510 eV (around which the plane waves fade out), the single k-point (0.25, 0.25), Gaussian smearing of 0.02 eV and a dipole correction. Structures were converged on r²SCAN+rVV10's own forces, to 0.03 eV/Å unless a doubt says otherwise, by our optimiser, in which a learned potential only chooses the next point. Each energy is then a single point with a search for lower electronic states, magnetic ones included. The values in HSE06-D3(BJ), rev-vdW-DF2 and RPBE are such single points on r²SCAN+rVV10's structures, and not those methods' own minima or saddles. RPBE has no dispersion term, so can put a state that dispersion binds, as it does a large adsorbed molecule, far too high.", "search": "Each slab was relaxed by DFT from the built lattice, with no search for rebuilt forms, so a lower form may exist.", "warnings": "The optimiser's points go through the program's interface for dynamics, which can warn of a trajectory's energy whenever the search jumps to an unrelated structure. A real change of electronic state at a given structure shows against its single point, and is then listed as a doubt."}, "known_errors": ["This sort of step missed our check against measurements. Against 6 measured segregation enthalpies on Si(001) and Ge(001), r²SCAN+rVV10 was off by 0.29 eV on average (53% of their mean size), and too low in 4. On the same structures the error was 0.30 eV (53%) in HSE06-D3(BJ), 0.26 eV (47%) in rev-vdW-DF2, 0.28 eV (51%) in RPBE. Of 9 differences over 0.3 eV between those cases, r²SCAN+rVV10 had the right sign in 8, and was off by 0.39 eV (72%) on average. The references are all one laboratory's, from growth that may not have reached equilibrium, and no compound was checked.", "On our structures, mostly of non-metals, VASP's single points repeated 133 of r²SCAN+rVV10's barriers to 0.008 eV on average (1% of their mean size), and 159 reaction energies to 0.012 eV (1%). A finer k-mesh moved such values by under 0.01 eV on average (under 1%), and by 0.17 eV at most.", "Segregation energies can depend more on the k-mesh than that average, where the dopant gives a carrier. A dopant can also give its carrier to the surface's own states, and its energy then needn't have levelled off by the deep reference's layer.", "Energies are electronic ones, extrapolated to no smearing, with no zero-point, thermal or entropy terms and no spin–orbit coupling. They hold for this slab and coverage, and the slab's size wasn't varied for this case."], "doubts": ["Some of these results are doubtful; see the notes after them."], "values": [{"quantity": "segregation energy to the second atomic layer", "definition": "The neutral slab's energy with the P atom there, less that with it in the ninth atomic layer, so it's negative where the shallower site is favoured. There is one P atom to 236 Å² of the face, so neither state is the dilute bulk's.", "eV": {"r²SCAN+rVV10": 0.07, "HSE06-D3(BJ)": 0.06, "rev-vdW-DF2": 0.04, "RPBE": 0.02}, "agreement": "The slab's 3 methods with dispersion agree on the sign, and span 0.03 eV."}, {"quantity": "segregation energy to the third atomic layer (between the dimer rows)", "definition": "As for the value before, at this site.", "eV": {"r²SCAN+rVV10": 0.2, "HSE06-D3(BJ)": 0.21, "rev-vdW-DF2": 0.17, "RPBE": 0.18}, "agreement": "The slab's 3 methods with dispersion agree on the sign, and span 0.04 eV, or 20% of r²SCAN+rVV10's value. RPBE, without dispersion, has the same sign as r²SCAN+rVV10."}, {"quantity": "segregation energy to the third atomic layer (under a dimer row)", "definition": "As for the value before, at this site.", "eV": {"r²SCAN+rVV10": -0.12, "HSE06-D3(BJ)": -0.13, "rev-vdW-DF2": -0.11, "RPBE": -0.11}, "agreement": "The slab's 3 methods with dispersion agree on the sign, and span 0.02 eV, or 17% of r²SCAN+rVV10's value. RPBE, without dispersion, has the same sign as r²SCAN+rVV10."}, {"quantity": "segregation energy to the fourth atomic layer (between the dimer rows)", "definition": "As for the value before, at this site.", "eV": {"r²SCAN+rVV10": 0.14, "HSE06-D3(BJ)": 0.16, "rev-vdW-DF2": 0.12, "RPBE": 0.12}, "agreement": "The slab's 3 methods with dispersion agree on the sign, and span 0.04 eV, or 29% of r²SCAN+rVV10's value. RPBE, without dispersion, has the same sign as r²SCAN+rVV10."}, {"quantity": "segregation energy to the fourth atomic layer (under a dimer row)", "definition": "As for the value before, at this site.", "eV": {"r²SCAN+rVV10": -0.09, "HSE06-D3(BJ)": -0.1, "rev-vdW-DF2": -0.08, "RPBE": -0.08}, "agreement": "The slab's 3 methods with dispersion agree on the sign, and span 0.02 eV. RPBE, without dispersion, has the same sign as r²SCAN+rVV10."}, {"quantity": "segregation energy to the sixth atomic layer", "definition": "As for the value before, at this site.", "eV": {"r²SCAN+rVV10": 0.0, "HSE06-D3(BJ)": -0.01, "rev-vdW-DF2": -0.01, "RPBE": -0.01}, "agreement": "The slab's 3 methods with dispersion span 0.01 eV."}], "notes": ["HSE06-D3(BJ)'s values are less sure, since the program warned of the state “P in the third atomic layer (between the dimer rows)”, the state “P in the third atomic layer (under a dimer row)”, the state “P in the fourth atomic layer (between the dimer rows)”, the state “P in the fourth atomic layer (under a dimer row)”, the state “P in the sixth atomic layer” and the state “P in the ninth atomic layer” (gap may close).", "In HSE06-D3(BJ) the atoms' moments differ much from r²SCAN+rVV10's in the state “P in the third atomic layer (under a dimer row)” and the state “P in the fourth atomic layer (under a dimer row)”."], "states": {"about": "All of these are r²SCAN+rVV10's, unless a key names another method. An atom's number is its place in the cell, and a bonded neighbour is any atom within about 1.3 times the sum of the covalent radii, which at a saddle can be a mere contact. Bader's charges are left out where their basins were doubtful, and on a slab with covalent bonds between like atoms, where their signs can mislead. Löwdin's are on another scale, and are too positive by the electrons that their orbitals miss, as their mean shows. Atoms' moments are Hirshfeld's. A slab's gap and edges are those of the whole thin slab at its k-points, surface states and underside included, so they aren't the material's own. Those points omit Γ, so they can overstate even the slab's gap, and serve only to compare states. The dipole is the whole cell's, and is positive where its positive end is on top.", "each": [{"state": "P in the second atomic layer", "formula": "Si₂₀₇Sb₁₆PH₃₂", "forms_relaxed_by_dft": 4, "bonded_neighbours_Å": {"P23": "Si39 2.29, Si38 2.39, Sb11 2.58, Sb7 2.61"}, "loewdin_charges_e": {"P23": -0.07, "mean of all atoms": 0.04}, "moments_muB": {"cell": 1.0, "Sb7": 0.12}, "gap_eV": {"r²SCAN+rVV10": 0.12, "HSE06-D3(BJ)": 0.24}, "band_edges_from_the_vacuum_eV": {"r²SCAN+rVV10": {"highest_filled": -4.01, "lowest_empty": -3.89}, "HSE06-D3(BJ)": {"highest_filled": -3.94, "lowest_empty": -3.71}}, "dipole_e_Å": -0.03, "positions_Å": "Sb7 8.23 3.87 24.96; Sb11 8.18 7.63 24.92; P23 7.78 5.74 23.21; Si38 5.75 5.77 21.94; Si39 9.60 5.76 21.81"}, {"state": "P in the third atomic layer (between the dimer rows)", "formula": "Si₂₀₇Sb₁₆PH₃₂", "forms_relaxed_by_dft": 2, "bonded_neighbours_Å": {"P38": "Si54 2.35, Si58 2.35, Si22 2.36, Si23 2.37"}, "loewdin_charges_e": {"P38": 0.01, "mean of all atoms": 0.04}, "moments_muB": {"cell": 0.99}, "gap_eV": {"r²SCAN+rVV10": 0.08, "HSE06-D3(BJ)": 0.17}, "band_edges_from_the_vacuum_eV": {"HSE06-D3(BJ)": {"highest_filled": -3.97, "lowest_empty": -3.79}}, "dipole_e_Å": -0.15, "positions_Å": "Si22 3.77 5.77 23.22; Si23 7.76 5.76 23.23; P38 5.76 5.77 21.96; Si54 5.77 3.84 20.61; Si58 5.76 7.69 20.61"}, {"state": "P in the third atomic layer (under a dimer row)", "formula": "Si₂₀₇Sb₁₆PH₃₂", "forms_relaxed_by_dft": 2, "bonded_neighbours_Å": {"P39": "Si23 2.30, Si24 2.30, Si59 2.32, Si55 2.32"}, "loewdin_charges_e": {"P39": 0.04, "mean of all atoms": 0.04}, "gap_eV": {"r²SCAN+rVV10": 0.0, "HSE06-D3(BJ)": 0.08}, "dipole_e_Å": 0.16, "positions_Å": "Si23 7.82 5.77 23.21; Si24 11.40 5.76 23.21; P39 9.61 5.77 21.76; Si55 9.61 3.85 20.46; Si59 9.61 7.68 20.46"}, {"state": "P in the fourth atomic layer (between the dimer rows)", "formula": "Si₂₀₇Sb₁₆PH₃₂", "forms_relaxed_by_dft": 2, "bonded_neighbours_Å": {"P58": "Si74 2.36, Si75 2.36, Si42 2.36, Si38 2.36"}, "loewdin_charges_e": {"P58": 0.02, "mean of all atoms": 0.04}, "gap_eV": {"r²SCAN+rVV10": 0.0, "HSE06-D3(BJ)": 0.08}, "dipole_e_Å": 0.09, "positions_Å": "Si38 5.77 5.78 22.01; Si42 5.76 9.59 22.01; P58 5.77 7.69 20.62; Si74 3.89 7.70 19.19; Si75 7.64 7.68 19.19"}, {"state": "P in the fourth atomic layer (under a dimer row)", "formula": "Si₂₀₇Sb₁₆PH₃₂", "forms_relaxed_by_dft": 2, "bonded_neighbours_Å": {"P59": "Si43 2.32, Si39 2.32, Si75 2.33, Si76 2.33"}, "loewdin_charges_e": {"P59": 0.03, "mean of all atoms": 0.04}, "gap_eV": {"r²SCAN+rVV10": 0.0, "HSE06-D3(BJ)": 0.08}, "dipole_e_Å": 0.11, "positions_Å": "Si39 9.61 5.78 21.79; Si43 9.61 9.59 21.79; P59 9.61 7.69 20.47; Si75 7.65 7.69 19.20; Si76 11.56 7.68 19.20"}, {"state": "P in the sixth atomic layer", "formula": "Si₂₀₇Sb₁₆PH₃₂", "forms_relaxed_by_dft": 2, "bonded_neighbours_Å": {"P87": "Si102 2.34, Si71 2.35, Si75 2.35, Si103 2.36"}, "loewdin_charges_e": {"P87": 0.02, "mean of all atoms": 0.04}, "gap_eV": {"r²SCAN+rVV10": 0.0, "HSE06-D3(BJ)": 0.1}, "dipole_e_Å": -0.11, "positions_Å": "Si71 7.65 3.85 19.19; Si75 7.64 7.68 19.20; P87 7.66 5.77 17.83; Si102 5.77 5.77 16.46; Si103 9.61 5.76 16.50"}, {"state": "P in the ninth atomic layer", "formula": "Si₂₀₇Sb₁₆PH₃₂", "forms_relaxed_by_dft": 2, "bonded_neighbours_Å": {"P139": "Si122 2.34, Si151 2.35, Si155 2.35, Si123 2.36"}, "loewdin_charges_e": {"P139": 0.02, "mean of all atoms": 0.04}, "gap_eV": {"r²SCAN+rVV10": 0.0, "HSE06-D3(BJ)": 0.09}, "dipole_e_Å": -0.29, "positions_Å": "Si122 5.77 7.69 15.10; Si123 9.61 7.68 15.14; P139 7.70 7.69 13.76; Si151 7.70 5.77 12.40; Si155 7.69 9.61 12.40"}]}, "notes_on_the_results": {"doubts": ["As DFT relaxed the state “P in the third atomic layer (under a dimer row)”, Sb8–P39 and Sb11–P39 parted."]}, "run_times": ["a run of our DFT code that needed more memory, 14 runs (256 atoms): 398 to 1,574 s each on 16 vCPUs (AMD EPYC, Intel Xeon).", "r²SCAN+rVV10 relaxation in our DFT code, with the learned potential PET-MAD choosing the steps, 14 runs (256 atoms): 417 to 1,218 s each on 32 vCPUs (AMD EPYC, Intel Xeon).", "r²SCAN+rVV10 single point in our DFT code, with a search for lower electronic states, 16 runs (256 atoms): 413 to 1,045 s each on 16 vCPUs (AMD EPYC, Intel Xeon).", "r²SCAN+rVV10 relaxation in our DFT code, with the learned potential PET-MAD choosing the steps, 2 runs (256 atoms): 1,413 to 1,731 s each on 16 vCPUs (AMD EPYC).", "rev-vdW-DF2 single point in our DFT code, with a search for lower electronic states, 7 runs (256 atoms): 120 to 748 s each on 16 vCPUs (AMD EPYC).", "RPBE single point in our DFT code, with a search for lower electronic states, 7 runs (256 atoms): 216 to 879 s each on 16 vCPUs (AMD EPYC, Intel Xeon).", "HSE06-D3(BJ) single point in our DFT code, with a search for lower electronic states, 7 runs (256 atoms): 34 to 43 s each on one H200."]}